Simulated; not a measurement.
{"formula": "Ta3TeBr7", "space_group": "Cm", "property": "electric field gradients and quadrupole couplings", "method": {"name": "r²SCAN+rVV10", "program": "our DFT code", "known_error": "In our tests on 74 crystals, 83 quadrupole couplings of various elements lay typically 10% from the measured ones, and within 25% four times in five, though small ones can be far off."}, "notes": ["The gradients are for atoms at rest. Vzz is the tensor's principal value of largest size. A coupling is the size of eQVzz/h, for the isotope's tabulated quadrupole moment Q (Stone, IAEA, INDC(NDS)-0833, 2021). A site's number counts its element's sites in the structure's order.", "Spin–orbit coupling is left out, which can move the gradients at and beside Ta and Te. In our tests it moved some heavy elements' by next to nothing, and Bi's in Bi₂Se₃ by over half."], "caution": "Some of these results are doubtful; see the notes after them.", "structure": {"cell": {"a": 12.409, "b": 7.155, "c": 8.964, "beta": 131.32}, "sites": [["Ta", "2a", 0, 0, 0], ["Ta", "4b", 0.204, 0.2022, 0.0029], ["Te", "2a", 0.9869, 0, 0.687], ["Br", "2a", 0.4247, 0, 0.2594], ["Br", "2a", 0.5371, 0, 0.7972], ["Br", "2a", 0.9025, 0, 0.2085], ["Br", "4b", 0.1704, 0.2509, 0.253], ["Br", "4b", 0.2882, 0.2475, 0.796]], "relaxed_in": "r²SCAN+rVV10", "starting_structure": "a calculated one from the Alexandria database"}, "values": {"sites": {"Ta1": {"Vzz_1e21_V_per_m2": -18.9, "asymmetry": 0.15, "isotope": "181Ta", "quadrupole_coupling_size_MHz": 1446, "highest_NQR_line_MHz": 309}, "Ta2": {"Vzz_1e21_V_per_m2": -18.9, "asymmetry": 0.13, "isotope": "181Ta", "quadrupole_coupling_size_MHz": 1448, "highest_NQR_line_MHz": 310}, "Te": {"Vzz_1e21_V_per_m2": 1.83, "asymmetry": 0.03}, "Br1": {"Vzz_1e21_V_per_m2": -15.2, "asymmetry": 0.6, "Vzz_axis": "at 89° to its shortest bond (to Ta)", "isotope": "79Br", "quadrupole_coupling_size_MHz": 113, "highest_NQR_line_MHz": 59.9}, "Br2": {"Vzz_1e21_V_per_m2": 19.5, "asymmetry": 0.88, "Vzz_axis": "along b", "isotope": "79Br", "quadrupole_coupling_size_MHz": 146, "highest_NQR_line_MHz": 81.5}, "Br3": {"Vzz_1e21_V_per_m2": -10.6, "asymmetry": 0.03, "Vzz_axis": "at 61° to its shortest bond (to Ta)", "isotope": "79Br", "quadrupole_coupling_size_MHz": 78.8, "highest_NQR_line_MHz": 39.4}, "Br4": {"Vzz_1e21_V_per_m2": -15.5, "asymmetry": 0.55, "Vzz_axis": "at 89° to its shortest bond (to Ta)", "isotope": "79Br", "quadrupole_coupling_size_MHz": 116, "highest_NQR_line_MHz": 60.7}, "Br5": {"Vzz_1e21_V_per_m2": 19.3, "asymmetry": 0.85, "Vzz_axis": "at 37° to its shortest bond (to Ta)", "isotope": "79Br", "quadrupole_coupling_size_MHz": 144, "highest_NQR_line_MHz": 80.3}}}, "ground_state": {"method": "r²SCAN+rVV10", "program": "our DFT code", "energy_above_hull_meV_per_atom": 0, "magnetic_order": "none"}, "repeats": [{"of": "a calculation of field gradients", "report": ["Electric field gradients at Br, by VASP in r²SCAN+rVV10, for the crystal at rest. Vzz is the tensor's principal value of largest size, in 10²¹ V/m², and η its asymmetry. C_Q is the size of eQVzz/h, for ⁷⁹Br, which has spin 3/2 and Q = +308.7 mb. Every atom is held where it was in our DFT code's calculation of the field gradients.", "Br1: Vzz = −15.2 at 89° to its shortest bond (to Ta) and η = 0.59, so ⁷⁹Br has C_Q = 114 MHz and its NQR line at 60.1 MHz.", "Br2: Vzz = +19.4 along b and η = 0.88, so ⁷⁹Br has C_Q = 145 MHz and its NQR line at 81.3 MHz.", "Br3: Vzz = −10.5 at 61° to its shortest bond (to Ta) and η = 0.03, so ⁷⁹Br has C_Q = 78.4 MHz and its NQR line at 39.2 MHz.", "Br4: Vzz = −15.5 at 89° to its shortest bond (to Ta) and η = 0.54, so ⁷⁹Br has C_Q = 116 MHz and its NQR line at 60.8 MHz.", "Br5: Vzz = +19.2 at 37° to its shortest bond (to Ta) and η = 0.86, so ⁷⁹Br has C_Q = 144 MHz and its NQR line at 80.1 MHz.", "Of these sites Br2 counts, since its gradient is the largest.", "Vzz at other sites: Ta1 −12.5, Ta2 −12.5, Te +0.82.", "Spin–orbit coupling is left out, which can move the gradients at and beside Ta and Te.", "In our tests in r²SCAN, gradients of over 10²¹ V/m² differed between the two codes by 2.5% in the median, and by 14% or more at one site in ten.", "The number of sites follows from the structure, which the repeat holds, so it isn't checked."]}], "notes_on_the_results": {"notes": ["By Löwdin's projections, Br2's p orbital along the axis of Vzz holds 1.65 electrons, and the two across it 1.83 each on average; Br4's p orbital along the axis of Vzz holds 1.82 electrons, and the two across it 1.68 each on average; Br5's p orbital along the axis of Vzz holds 1.66 electrons, and the two across it 1.83 each on average. These counts move charge from anions to cations, so they compare only between sites with like neighbours, and to about 0.03 electron. In our tests an imbalance of under 0.2 electron followed the gradient poorly.", "Where the asymmetry is near 1, Vzz's sign and axis say little.", "The remaining notes are on the crystal's structure and ground state.", "At its size, the gap in r²SCAN+rVV10 is typically 20 to 40% too narrow, by our tests, and can be under half the real one."]}, "run_times": {"this_property": ["Our DFT code, r²SCAN+rVV10 single point with electric field gradients (11 atoms, 144 k-points): 17 s on 16 vCPUs (Intel Xeon).", "Our DFT code, r²SCAN+rVV10 single point (11 atoms, 144 k-points): 25 s on 16 vCPUs (Intel Xeon).", "Together these used 11 vCPU-minutes."]}}